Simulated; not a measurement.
{"formula": "Rb2PuTa2O7", "space_group": "I4/mmm", "property": "electric field gradients and quadrupole couplings", "method": {"name": "r²SCAN+U (U = 1 eV on Pu)", "program": "dft", "known_error": "In our tests on 74 crystals, none a known magnet or with a U, 83 quadrupole couplings lay typically 10% from the measured ones, but small ones can be far off, and in four salts with nearly degenerate d orbitals Fe's Mössbauer splittings were mostly 1.6 to 3 times too large."}, "notes": ["The gradients are for atoms at rest. Vzz is the tensor's principal value of largest size. A coupling is the size of eQVzz/h, for the isotope's tabulated quadrupole moment Q (Stone, IAEA, INDC(NDS)-0833, 2021). A site's number counts its element's sites in the structure's order.", "Spin–orbit coupling is left out, which can move the gradients at and beside Pu and Ta. In our tests it moved some heavy elements' by next to nothing, and Bi's in Bi₂Se₃ by over half.", "The gradients are those of the magnetic state, whose order, uneven filling of the orbitals or slight distortion can give a site a gradient or an asymmetry that the structure's symmetry forbids. Where it makes a site's atoms differ, the largest is given. An NQR line leaves out the hyperfine field of that order, which would split it.", "The remaining notes are on the crystal's structure and ground state.", "r²SCAN+U can choose the wrong magnetic order, or give one to a crystal that really has none."], "caution": "Some of these results are doubtful; see the notes after them.", "values": {"sites": {"Rb": {"Vzz_1e21_V_per_m2": 3.02, "asymmetry": 0.07, "Vzz_axis": "along c (towards a neighbouring O)", "isotope": "87Rb", "quadrupole_coupling_size_MHz": 9.75, "highest_NQR_line_MHz": 4.88}, "Pu": {"Vzz_1e21_V_per_m2": null}, "Ta": {"Vzz_1e21_V_per_m2": -20.3, "asymmetry": 0.19, "isotope": "181Ta", "quadrupole_coupling_size_MHz": 1559, "highest_NQR_line_MHz": 333}, "O1": {"Vzz_1e21_V_per_m2": 0.19, "asymmetry": 0.44, "isotope": "17O", "quadrupole_coupling_size_MHz": 0.118, "highest_NQR_line_MHz": 0.034}, "O2": {"Vzz_1e21_V_per_m2": -2.93, "asymmetry": 0.08, "isotope": "17O", "quadrupole_coupling_size_MHz": 1.81, "highest_NQR_line_MHz": 0.544}, "O3": {"Vzz_1e21_V_per_m2": -2.27, "asymmetry": 0.72, "isotope": "17O", "quadrupole_coupling_size_MHz": 1.4, "highest_NQR_line_MHz": 0.389}}}, "structure": {"cell": {"a": 4.012, "c": 22.449}, "sites": [["Rb", "4e", 0, 0, 0.1925], ["Pu", "2a", 0, 0, 0], ["Ta", "4e", 0, 0, 0.4075], ["O", "2b", 0, 0, 0.5], ["O", "4e", 0, 0, 0.3249], ["O", "8g", 0, 0.5, 0.081]], "relaxed_in": "r²SCAN+U (U = 1 eV on Pu)", "starting_structure": "a calculated one from the Alexandria database"}, "ground_state": {"method": "r²SCAN+U", "program": "dft", "energy_above_hull_meV_per_atom": 19, "magnetic_order": "ferromagnetic"}, "notes_on_the_results": {"notes": ["In 10²¹ V/m², Vzz comes out as −6.73 (asymmetry 0.73) at Pu. That isn't given as a value, since the f shell may be partly filled, and this calculation can't be relied on for which of its orbitals are filled.", "At Ta, O1, O2 and O3, a coarser mesh of k-points may change the gradient by up to a quarter, or by 0.04 × 10²¹ V/m² where it is small.", "The remaining notes are on the crystal's structure and ground state.", "The ground state's moments on plutonium are the spins alone, without the orbital moments that spin–orbit coupling brings. The real moments on plutonium, and their order, may be quite different, or they may vanish.", "The electrons with a U may settle in several states, and this is the lowest that a search found in this cell.", "The crystal comes out as a metal with its U, which suits insulators: a U favours moments, and an order of charges or orbitals that would open a gap can be missed."]}, "run_times": {"this_property": ["r²SCAN+U single point with electric field gradients, 2 runs (12 atoms, spin-polarised): 55 s (528 k-points) and 68 s (1,024 k-points) on 16 vCPUs (Intel Xeon)."]}}